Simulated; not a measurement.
{"formula": "Pb2V2O5(SeO3)2", "space_group": "P-1", "property": "relaxed structure and ground state", "method": {"name": "B3LYP", "program": "dft", "in_general": "The crystal is relaxed with density functional theory in a plane-wave PAW code, using B3LYP, a hybrid functional that was fitted to molecules, with a fifth of exact exchange, with spin. DFT starts from a learned potential's guess (PET-MAD or PET-OMat) where that lies near the starting structure, and from the starting structure too where the guess goes far. A few collinear magnetic orders are tried wherever a moment survives, and the relaxation keeps the starting symmetry unless such an order lowers it. All this is at 0 K, for perfectly ordered crystals, without zero-point energy, spin–orbit coupling, a Hubbard U or long-range dispersion forces. Here r²SCAN relaxes each crystal first and searches its magnetic orders. B3LYP then relaxes it again on a coarser k-mesh, and its energy is corrected to the usual mesh by the change that r²SCAN shows between the two. In HSE06, where we tested it, that leaves an error of about 2 meV per atom in an insulator, and up to 20 in a metal. Where both functionals give a crystal no moments and a gap of over 0.15 eV, and r²SCAN shows that the coarser mesh displaces its structure, that is corrected in the same way.", "caveats": ["Spin–orbit coupling, which is left out, may narrow this gap. In our tests on 186 insulators with lead, pooled over methods from PBE and r²SCAN to hybrids and G₀W₀, it took 0.3 eV off the gap in the median, and up to 1.4."]}, "structure": {"cell": {"a": 7.039, "b": 7.328, "c": 10.175, "alpha": 97.83, "beta": 93.51, "gamma": 95.7}, "sites": [["Pb", "2i", 0.126, 0.4465, 0.2387], ["Pb", "2i", 0.189, 0.144, 0.8747], ["V", "2i", 0.3224, 0.9419, 0.2544], ["V", "2i", 0.3362, 0.8351, 0.5504], ["Se", "2i", 0.3328, 0.6633, 0.9599], ["Se", "2i", 0.3478, 0.4027, 0.5991], ["O", "2i", 0.1244, 0.7494, 0.9249], ["O", "2i", 0.1201, 0.7418, 0.5392], ["O", "2i", 0.1278, 0.7851, 0.2286], ["O", "2i", 0.2443, 0.3918, 0.7435], ["O", "2i", 0.2536, 0.1195, 0.1926], ["O", "2i", 0.2613, 0.4718, 0.0335], ["O", "2i", 0.328, 0.0108, 0.435], ["O", "2i", 0.3747, 0.9765, 0.7014], ["O", "2i", 0.4406, 0.6924, 0.3758], ["O", "2i", 0.4404, 0.8179, 0.0974], ["O", "2i", 0.452, 0.6306, 0.624]], "relaxed_in": "B3LYP", "starting_structure": "a measured one from the Crystallography Open Database", "before_relaxation": {"space_group": "P-1", "cell": {"a": 6.832, "b": 7.181, "c": 9.857, "alpha": 96.03, "beta": 93.66, "gamma": 95.45}, "sites": [["Pb", "2i", 0.1366, 0.4492, 0.2531], ["Pb", "2i", 0.1778, 0.1435, 0.8967], ["V", "2i", 0.3343, 0.9421, 0.2479], ["V", "2i", 0.3427, 0.8411, 0.5517], ["Se", "2i", 0.3335, 0.6621, 0.953], ["Se", "2i", 0.3416, 0.403, 0.6021], ["O", "2i", 0.1173, 0.7511, 0.9223], ["O", "2i", 0.1202, 0.7345, 0.5298], ["O", "2i", 0.1332, 0.785, 0.2276], ["O", "2i", 0.2287, 0.3922, 0.7468], ["O", "2i", 0.2608, 0.1207, 0.175], ["O", "2i", 0.2685, 0.4733, 0.0389], ["O", "2i", 0.3345, 0.0283, 0.4327], ["O", "2i", 0.3615, 0.972, 0.7088], ["O", "2i", 0.4472, 0.7025, 0.3676], ["O", "2i", 0.451, 0.8193, 0.0872], ["O", "2i", 0.4632, 0.6279, 0.6275]]}}, "values": {"volume_Å3_per_atom": 15.17, "density_g_per_cm3": 5.47, "band_gap_eV": 4.19, "least_direct_gap_eV": 4.22, "magnetic_order": "none"}, "measured": ["Measured at an unlisted temperature: a = 6.832 Å, b = 7.181 Å, c = 9.857 Å, α = 96.03°, β = 93.66° and γ = 95.45° (Li et al., Inorganic Chemistry, 2010; COD 4315913). The relaxed volume is 8.1% larger. In the measured cell, the relaxed fractional coordinates put every atom within 0.24 Å of its measured place."], "notes_on_the_results": {"notes": ["Relaxed Pb₂V₂O₅(SeO₃)₂: space group P-1, 34 atoms in the primitive cell, 15.17 Å³ per atom, 5.47 g/cm³", "Neighbours: Pb1 and Pb2 have 6 O at 2.37 to 3.00 Å [more O from 3.18 Å]. V1 has 5 O at 1.62 to 2.16 Å [VO₅ square pyramid; 1 more O at 2.52 Å]. V2 has 6 O (5 at 1.60 to 2.14 and 1 at 2.50 Å) [VO₆ octahedron, uneven bonds, angles 73 to 107°]. Se1 and Se2 have 3 O at 1.69 to 1.76 Å [SeO₃ trigonal pyramid]. O1, O4 and O6 have 1 Se at 1.69 to 1.73 Å and 2 Pb (1 at 2.37 to 2.54 and 1 at 2.69 to 3.00 Å). O2 has 1 V at 1.60 Å. O3 has 1 V at 1.68 Å and 2 Pb at 2.50 and 2.54 Å. O5 has 1 V at 1.62 Å and 1 Pb at 2.63 Å (V–O–Pb 147°). O7 has 3 V (1 at 1.83, 1 at 1.86 and 1 at 2.50 Å, the nearest two 121° apart). O8 has 2 V at 1.72 and 2.16 Å (110° apart) and 1 Pb at 2.52 Å. O9 and O10 have 1 Se at 1.73 to 1.76 Å, 1 V at 2.00 to 2.14 Å (Se–O–V 116 to 130°) and 1 Pb at 2.59 to 2.87 Å. O11 has 1 Se at 1.74 Å and 1 V at 1.99 Å (Se–O–V 124°). The shortest V–V distance is 3.18 Å and Pb–V 3.72 Å.", "Formation energy: −1.666 eV per atom, from fcc Pb (space group Fm-3m), bcc V (space group Im-3m), trigonal Se (space group P3_121) and O₂ molecules.", "Magnetism: no moments.", "r²SCAN had relaxed the crystal to 14.12 Å³ per atom.", "Band gap (B3LYP): 4.19 eV, indirect, from a point near k = (0.36, 0.12, −0.48) to a point near k = (−0.38, 0.36, 0.33). The least direct gap is 4.22 eV, at a point near k = (0.42, 0.28, 0.37). Spin–orbit coupling, which is left out, may narrow this gap. In our tests on 186 insulators with lead, pooled over methods from PBE and r²SCAN to hybrids and G₀W₀, it took 0.3 eV off the gap in the median, and up to 1.4. On this structure r²SCAN's gap is 2.81 eV, and its least direct gap is 2.84 eV. Here k is in the reciprocal axes of the conventional cell."]}, "run_times": {"this_calculation": ["The learned potential PET-OMat, first guess at the structure, which DFT may not use (34 atoms): 12 s on 4 vCPUs (AMD EPYC).", "r²SCAN single point, 3 runs (34 atoms): from 21 s (24 k-points, spin-polarised) to 67 s (96 k-points) on 16 vCPUs, summing to 2.0 min.", "r²SCAN single point (34 atoms, 12 k-points): 16 s on 4 vCPUs (AMD EPYC).", "r²SCAN relaxation (34 atoms, 24 k-points, 9 steps): 19 s on 16 vCPUs (AMD EPYC).", "B3LYP relaxation (34 atoms, 12 k-points, 12 steps): 3.2 min on 16 vCPUs (AMD EPYC).", "r²SCAN single point with band energies, 3 runs (34 atoms, 24 k-points): from 41 s (bands at 59 k-points) to 88 s (bands at 82 k-points) on 16 vCPUs, summing to 3.0 min.", "B3LYP single point with band energies (34 atoms, 24 k-points, bands at 3 k-points): 54 s on 32 vCPUs (AMD EPYC).", "Together these used 2.8 vCPU-hours."]}}